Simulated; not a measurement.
{"formula": "C6H20CuMnO16", "space_group": "P-1", "property": "magnetocrystalline anisotropy and orbital moments", "method": {"name": "r²SCAN with spin–orbit coupling, in the projected form, by second variation", "program": "dft", "known_error": "Our tests hardly cover such a crystal, and so don't give its error. r²SCAN has no unique form for spins that can tilt. On 60 random magnets with small cells, in the DFT code but with older PAW data and coarser k-meshes, the spin–orbit part in its multicollinear form, which we trust less, differed from the projected form's by a median of 21%, and had the other sign for 6. In the projected form, second variation came within 10% of self-consistent runs for 56 of the 58 of those that had both."}, "notes": ["These values belong to the calculated collinear order, which may well not be the real one, and another order would have others.", "In the calculated order, spins are opposed in all of the Cu–Mn pairs at 5.07 Å and in none of the Cu–Cu pairs at 5.22 Å. The real crystal's pattern can be another.", "The anisotropy is for 0 K, and includes the dipolar energy. We haven't tested the orbital moments against measurements.", "An element's sites are numbered as they come in the structure.", "The remaining notes are on the crystal's structure and ground state.", "r²SCAN binds monovalent Cu in oxides too weakly against divalent Cu and the metal, by about 0.1 eV for each Cu atom in our test against measurement. So it makes Cu₂O unstable against CuO and Cu, though the real one is stable.", "r²SCAN+U+rVV10 can choose the wrong magnetic order, or give one to a crystal that really has none."], "caution": "Some of these results are doubtful; see the notes after them.", "structure": {"cell": {"a": 5.217, "b": 7.431, "c": 10.147, "alpha": 106.65, "beta": 97.81, "gamma": 96.32}, "sites": [["Cu", "1a", 0, 0, 0], ["Mn", "1b", 0, 0, 0.5], ["H", "2i", 0.1511, 0.5496, 0.3006], ["H", "2i", 0.2354, 0.9739, 0.7412], ["H", "2i", 0.2637, 0.4748, 0.1418], ["H", "2i", 0.2645, 0.9621, 0.2792], ["H", "2i", 0.2841, 0.3591, 0.684], ["H", "2i", 0.2792, 0.2837, 0.8821], ["H", "2i", 0.3232, 0.7991, 0.6362], ["H", "2i", 0.3495, 0.3271, 0.5314], ["H", "2i", 0.4104, 0.8456, 0.3661], ["H", "2i", 0.4774, 0.1748, 0.9454], ["C", "2i", 0.133, 0.6295, 0.8709], ["C", "2i", 0.1429, 0.427, 0.2098], ["C", "2i", 0.2808, 0.2804, 0.2538], ["O", "2i", 0.1789, 0.8753, 0.6493], ["O", "2i", 0.2033, 0.7925, 0.9618], ["O", "2i", 0.2456, 0.1086, 0.1747], ["O", "2i", 0.2454, 0.8928, 0.3476], ["O", "2i", 0.2856, 0.5095, 0.8501], ["O", "2i", 0.302, 0.2614, 0.5978], ["O", "2i", 0.3008, 0.1586, 0.8907], ["O", "2i", 0.4386, 0.3356, 0.367]], "relaxed_in": "r²SCAN+U+rVV10 (U = 1.7 eV on Mn)", "starting_structure": "a measured one from the Crystallography Open Database"}, "values": {"anisotropy_constant_MJ_per_m3": 0.015, "anisotropy_energy_meV_per_magnetic_atom": 0.017, "easy_axis": "[1 −0.54 0.07]", "hard_axis": "[1 0.67 −0.48]", "direction_is_clear_of_the_known_error": false, "spin_magnetisation_T": 0.13, "orbital_moments_μB": {"spins along [1 −0.54 0.07]": {"Cu": 0.027}, "spins along [0.85 1 0.94]": {"Cu": 0.026}}}, "ground_state": {"method": "r²SCAN+U+rVV10", "program": "dft", "energy_above_hull_meV_per_atom": 48, "magnetic_order": "ferrimagnetic", "kind_of_order_is_decided_in_this_method": false}, "notes_on_the_results": {"notes": ["These values may be far off, even in sign, since it is an insulator whose Cu has 5 of one spin's d orbitals, and 4 of the other's, over 80% full.", "Spin–orbit coupling is added to the collinear state by second variation. In r²SCAN the spin moments within atomic spheres are Cu −0.72, Mn 4.27, O2 −0.05, O3 −0.05 μB. This calculation leaves out the U, so its moments and gap differ from the ground state's. The magnetic atoms are taken to be those of Cu and Mn. Without spin–orbit coupling, and on a rough k-mesh, the gap is about 1.2 eV.", "The easiest direction comes out as [1 −0.54 0.07]. Spins along [0.85 1 0.94] cost 0.0173 meV per magnetic atom more, and along [1 0.67 −0.48], the hardest, 0.0557. The barrier between the first two is K = 0.0150 MJ/m³. K is less than semilocal functionals usually miss by in an insulator, so which direction is easier isn't settled.", "In meV per magnetic atom, the energy along [0.85 1 0.94] less that along [1 −0.54 0.07] is made of +0.0063 from spin–orbit coupling in second variation and +0.0111 from the dipolar fields between the atoms (without a sample's shape). Half the change in each element's spin–orbit energy is Cu +0.0010, Mn +0.0050, H +0.0000, C +0.0001, O +0.0003. That splits what two elements cause together equally between them, and would add up to the first part if second order were exact.", "Orbital moments are means over a site's atoms, projected on orthogonalised (Löwdin) atomic orbitals, in second variation, and positive where parallel to the atom's spin.", "The anisotropy field 2|K|/M would be 0.299 T and the hardness 1.09, but no field, magnetic hardness or energy product is given as a value, since K's sign isn't settled.", "The dipolar part is summed over the spin density of the run without spin–orbit coupling. It leaves out each atom's field on itself, taking an atom to be all the points that lie nearest to it. With touching spheres as the atoms, it would be +0.0105 meV per magnetic atom, in place of +0.0111.", "In its projected form, r²SCAN sees the spin density only along the direction that is being tested, so a tilt of the spins away from that direction has no exchange field.", "The finest k-mesh has 240 points, with a smearing of 0.05 eV. The directions are compared by their free energies at that smearing. The PAW data and the cutoff, of 594 eV, are the defaults of the DFT code.", "The remaining notes are on the crystal's structure and ground state.", "The magnetic order is undecided, since the lowest states are too close to rank with confidence.", "The crystal has moments on Cu, which has no U, and in our tests on such compounds the gap in r²SCAN+U+rVV10 was typically a third of HSE06's."]}, "run_times": {"this_property": ["r²SCAN single point (44 atoms, 30 k-points, spin-polarised): 65 s on 4 vCPUs (Intel Xeon).", "NumPy and SciPy, dipolar sum over the spin density: 69 s on 4 vCPUs (Intel Xeon).", "r²SCAN single point with force-theorem magnetic anisotropy, continued from the converged state, 2 runs (44 atoms, 30 k-points, spin-polarised): 2.8 min and 7.6 min (240-point k-mesh for the non-self-consistent bands) on 4 vCPUs (Intel Xeon).", "Together these used 50 vCPU-minutes."]}}